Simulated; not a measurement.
{"formula": "Ca2MgO3", "space_group": "P-3m1", "property": "electronic permittivity and Born charges", "method": {"name": "HSE06 perturbation theory, with the ions held, on the structure from r²SCAN", "program": "dft", "known_error": "In our tests of HSE06 on 19 crystals without moments, the electronic permittivity was typically 2% from the measured one, and at worst 35% too low."}, "notes": ["The indices and the reflectance, at normal incidence, hold well below the gap and above the vibrations, and the polarisability is by Clausius and Mossotti's relation. A single permittivity is a mean over directions, and the single index and the reflectance follow from the mean electronic permittivity. The principal indices are listed lowest first, and the birefringence is their spread.", "Tensors have x along a and y in the plane of a and b, and a Born tensor is that of the atom at its site's listed position, with a row for each direction of the field. An element's sites are numbered in the structure's order.", "The structure's stability wasn't tested in HSE06.", "The remaining notes are on the crystal's structure and ground state.", "The gap in r²SCAN is typically 20 to 30% too narrow, by our tests."], "values": {"electronic_permittivity": 3.31, "refractive_index": 1.82, "principal_refractive_indices": [1.82, 1.821, 1.821], "birefringence": 0.001, "reflectance_below_the_gap": 0.085, "electronic_polarisability_Å3_per_formula_unit": 7.64, "electronic_permittivity_tensor": [[3.32, 0, 0], [0, 3.32, 0], [0, 0, 3.31]], "born_charges_e": [{"site": "Ca", "mean": 2.29, "tensor": [[2.29, 0, 0], [0, 2.29, 0], [0, 0, 2.28]]}, {"site": "Mg", "mean": 2.13, "tensor": [[2.1, 0, 0], [0, 2.1, 0], [0, 0, 2.18]]}, {"site": "O1", "mean": -2.29}, {"site": "O2", "mean": -2.21, "tensor": [[-2.2, 0, 0], [0, -2.2, 0], [0, 0, -2.23]]}]}, "structure": {"cell": {"a": 3.257, "c": 7.999}, "sites": [["Ca", "2d", "1/3", "2/3", 0.323], ["Mg", "1a", 0, 0, 0], ["O", "1b", 0, 0, 0.5], ["O", "2d", "1/3", "2/3", 0.8536]], "relaxed_in": "r²SCAN", "starting_structure": "a calculated one from the Open Quantum Materials Database"}, "ground_state": {"method": "r²SCAN", "program": "dft", "energy_above_hull_meV_per_atom": 80, "magnetic_order": "none"}, "run_times": {"this_property": ["HSE06 single point (6 atoms, 50 k-points): 6 s on 16 vCPUs (AMD EPYC).", "HSE06 DFPT permittivity and Born charges with their ground state (6 atoms, 50 k-points, 72-point k-mesh for the field's response in a reduced basis, 576-point k-mesh for the sum of the electric susceptibility, 32-point k-mesh for the exact exchange in that response): 3.5 min on 16 vCPUs (AMD EPYC).", "Together these used 58 vCPU-minutes."]}}